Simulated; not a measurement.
{"formula": "Ga3VO7", "space_group": "R3m", "property": "second-order optical susceptibility", "method": {"name": "r²SCAN perturbation theory to third order, for the electrons at low frequency with the ions held", "program": "The DFT code, with our own scripts for the figures over directions", "known_error": "In our tests on 17 crystals with gaps over 1.5 eV in r²SCAN, a main entry was typically 15% from the one measured with infrared light and at worst 3 times it, in NaNO₂, and small entries were far rougher."}, "notes": ["The response has local fields but no excitons, and keeps r²SCAN's own gap, which is about 3.9 eV on its k-mesh, though a mesh can miss the band edges.", "d is half of χ⁽²⁾, in Voigt's notation with x along a and z along c. Symmetry, and Kleinman's at low frequency, gives the entries that aren't listed, and all change sign in the inverted crystal.", "A powder's d is Kurtz and Perry's root mean square over orientations, which ignores phase matching. The largest d is a size, without its sign.", "Miller's ratio is the powder's d over the cube of the mean linear susceptibility.", "The remaining notes are on the crystal's structure and ground state.", "In our tests on thirteen oxides of pentavalent V, the gap in r²SCAN was from 13% narrower than the measured one to 30% wider, and more often wider."], "structure": {"cell": {"a": 8.074, "c": 6.941}, "sites": [["Ga", "9b", 0.1253, 0.8747, 0], ["V", "3a", 0, 0, 0.594], ["O", "3a", 0, 0, 0.8521], ["O", "9b", 0.2031, 0.7969, 0.774], ["O", "9b", 0.2201, 0.7799, 0.1869]], "relaxed_in": "r²SCAN", "starting_structure": "a calculated one, made by putting other elements into a structure from the Materials Project or the Crystallography Open Database and relaxing it with the learned potential PET-OMat"}, "values": {"powder_d_pm_per_V": 4.24, "largest_d_with_pump_and_harmonic_polarised_alike_pm_per_V": 9.68, "light_polarised_for_that_d": "along c", "d_pm_per_V": {"d33": 9.68, "d22": -2.26, "d31": -0.99}, "refractive_indices_for_light_polarised": {"across c": 1.97, "along c": 1.969}, "miller_ratio_pm_per_V": 0.177}, "ground_state": {"method": "r²SCAN", "program": "dft", "energy_above_hull_meV_per_atom": 22, "magnetic_order": "none"}, "run_times": {"this_property": ["r²SCAN DFPT Raman tensors and χ⁽²⁾ with their ground state (11 atoms, 3×3×3 k-mesh, 4×4×4 k-mesh for the density and further k-points of its own for the field's response): 40 s on 16 vCPUs (AMD EPYC)."]}}